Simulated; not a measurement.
{"formula": "MnFeCo2P2", "space_group": "Pmc2_1", "property": "plasma frequency and Fermi velocity", "method": {"name": "r²SCAN", "program": "The DFT code and BoltzTraP2 26.3.1", "known_error": "In our tests on 28 metals, its plasma frequencies missed the measured ones by 13% in the median and were mostly too high, most of all in the magnets Fe and FeSn, at 1.7 and 2.6 times the measured."}, "notes": ["BoltzTraP2 interpolated the bands from 270 irreducible k-points. The sums over the Fermi surface are at 300 K, without spin–orbit coupling. The plasma frequency is Drude's, unscreened. All electrons are taken to have one mean free path λ, which isn't calculated. Correlations that make electrons heavier are left out.", "These are the figures of the magnetic order that is given, and can change much with that order.", "The remaining notes are on the crystal's structure and ground state.", "r²SCAN puts the magnetic metals Cr, Fe and Co too low in energy beside many of their compounds, so one that has been made can seem unstable, most of all where that element is among its competing phases.", "r²SCAN can give a metal moments that are too large, or that the real one lacks, and can choose the wrong order."], "caution": "Some of these results are doubtful; see the notes after them.", "structure": {"cell": {"a": 3.464, "b": 6.467, "c": 5.925}, "sites": [["Mn", "2a", 0, 0.0855, 0], ["Fe", "2b", 0.5, 0.1905, 0.33], ["Co", "2a", 0, 0.3165, 0.6189], ["Co", "2b", 0.5, 0.4104, 0.9386], ["P", "2a", 0, 0.3815, 0.2536], ["P", "2b", 0.5, 0.1269, 0.7033]], "relaxed_in": "r²SCAN", "starting_structure": "a calculated one, made by putting other elements into a structure from the Materials Project or the Crystallography Open Database and relaxing it with the learned potential PET-OMat"}, "values": {"plasma_frequency_eV": 1.47, "rms_fermi_velocity_1e5_m_per_s": 2.23, "resistivity_times_mean_free_path_1e-16_ohm_m2": 57.8, "lowest_plasma_frequency_eV": 1.37, "highest_plasma_frequency_eV": 1.6, "resistivity_times_mean_free_path_along_best_axis_1e-16_ohm_m2": 54.4, "resistivity_times_mean_free_path_along_worst_axis_1e-16_ohm_m2": 63.2, "spin_polarisation_of_current_percent": 46}, "ground_state": {"method": "r²SCAN", "program": "dft", "energy_above_hull_meV_per_atom": 53, "magnetic_order": "ferromagnetic"}, "notes_on_the_results": {"notes": ["The plasma frequency is 1.60 eV along c, 1.45 along b and 1.37 along a, with a root mean square of 1.47.", "The resistivity times λ is 54.4 × 10⁻¹⁶ Ω m² along b, 56.4 along c and 63.2 along a, with a harmonic mean of 57.8.", "The mean plasma frequency is 1.26 eV for the majority spin and 0.76 eV for the minority spin, which add in squares. In these sums the two spins have 0.06 and 0.12 states per eV and atom, with root-mean-square velocities of 3.32 and 1.42 × 10⁵ m/s. With one relaxation time, the current's spin polarisation is 46%, in favour of the majority spin.", "In this method it has few carriers, whose number rests on a slight overlap of the bands, so these figures are only rough.", "The remaining notes are on the crystal's structure and ground state.", "Another structure of this formula, one from our own calculations in space group P2_1/m, lies 53 meV per atom below the crystal."]}, "run_times": {"this_property": ["r²SCAN single point with band energies, 3 runs (12 atoms, 660 k-points, spin-polarised): from 37 s (bands at 112 k-points) to 58 s (bands at 320 k-points) on 16 vCPUs (AMD EPYC), summing to 2.3 min.", "BoltzTraP2, band interpolation and Boltzmann transport, 2 runs (12 atoms, 11 bands): 4 s (112 irreducible k-points) and 4 s (270 irreducible k-points) on 4 vCPUs (AMD EPYC).", "Together these used 38 vCPU-minutes."]}}